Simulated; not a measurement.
{"formula": "ZrSiS", "space_group": "P4/nmm", "property": "Raman spectrum", "method": {"name": "harmonic modes at Γ, from force constants by perturbation theory in r²SCAN", "program": "The DFT code, with our own scripts for the modes and their symmetries", "known_error": "In our tests on 8 metals, half of 23 measured Raman lines were met within 2.1%, but three were 13 to 15% off."}, "notes": ["Only a few kinds of bond are examined in naming a mode's motion, so it may also stretch others.", "The lines' areas aren't calculated.", "The k-points can move a metal's low modes far: in our tests a denser mesh raised one by half in one metal, and made a large imaginary one real in another."], "caution": "Some of these results are doubtful; see the notes after them.", "values": {"lines_allowed_by_symmetry": 6, "strongest_line_cm-1": null, "strongest_line_percent_of_area": null, "strongest_line_efficiency_1e-9_per_cm_per_sr": null, "total_efficiency_1e-9_per_cm_per_sr": null, "lines": [{"frequency_cm-1": 132, "symmetry": "Eg", "kinetic_energy_and_motion": "Zr 85%"}, {"frequency_cm-1": 194, "symmetry": "A1g", "kinetic_energy_and_motion": "Zr 80%, S 20%"}, {"frequency_cm-1": 302, "symmetry": "A1g", "kinetic_energy_and_motion": "S 80%, Zr 20%"}, {"frequency_cm-1": 310, "symmetry": "Eg", "kinetic_energy_and_motion": "S 66%, Si 27%; stretches Zr–S"}, {"frequency_cm-1": 312, "symmetry": "B1g", "kinetic_energy_and_motion": "Si 100%"}, {"frequency_cm-1": 340, "symmetry": "Eg", "kinetic_energy_and_motion": "Si 72%, S 20%; stretches Si–Si"}], "optical_modes_by_where_symmetry_allows_them": {"Raman": "2A1g + B1g + 3Eg", "infrared": "2A2u + 2Eu"}}, "structure": {"origin_choice": 2, "cell": {"a": 3.549, "c": 8.146}, "sites": [["Zr", "2c", 0.25, 0.25, 0.2684], ["Si", "2a", 0.75, 0.25, 0], ["S", "2c", 0.25, 0.25, 0.6228]], "relaxed_in": "r²SCAN", "starting_structure": "a measured one from the Crystallography Open Database"}, "ground_state": {"method": "r²SCAN", "program": "dft", "energy_above_hull_meV_per_atom": 0, "magnetic_order": "none"}, "notes_on_the_results": {"notes": ["This crystal's measured lines, matched by symmetry and order, are from Singha et al. (arXiv:1712.08568; at 300 K).", "In r²SCAN the crystal has no gap, so any laser would be in resonance.", "A separate calculation of its harmonic spectrum, by frozen waves, found no imaginary mode at its own wavevectors."]}, "run_times": {"this_property": ["r²SCAN DFPT Γ-point phonons with their ground state (6 atoms, 800 k-points): 66 s on 16 vCPUs (AMD EPYC)."]}}